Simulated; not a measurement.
{"title": "On bare rutile SnO₂(110), one Sn atom takes 2 OiPr", "sort": "removal by an acid", "process": "A model of a step in thermal atomic layer etching. Materials and reagents are varied systematically, so this pair needn't be a known or workable etch.", "surface": "bare rutile SnO₂(110). The reacting atom is one of the top Sn atoms, chosen for its low coordination. It starts with 5 O as neighbours.", "notation": "Each energy is that of its equation's right side less the left, so it's negative where energy is released. What isn't in square brackets is a gas. OiPr is isopropoxide.", "series": [{"series": "On oxides, a metal atom takes 2 OiPr", "what_changes": "the surface", "here": "bare rutile SnO₂(110)"}, {"series": "On the (110) face of a rutile dioxide, a metal atom takes 2 OiPr", "what_changes": "the compound", "here": "SnO₂"}, {"series": "On bare rutile SnO₂(110), one Sn atom takes 2 of an anionic ligand", "what_changes": "the ligand", "here": "OiPr"}, {"series": "On bare rutile SnO₂(110), one Sn atom takes one OiPr after another", "what_changes": "their number", "here": 2}], "method": {"slab": "The slab was cut from the bulk crystal, with 4 trilayers, of which the lowest 2 are held. Its back is bare and relaxed. For this record DFT relaxed all but the 72 held atoms of the slab's 144 (Sn₄₈O₉₆), in a periodic cell of 11.71 by 11.71 Å at 70° (1.29 nm²) that is 32.5 Å high.", "dft": "Plane-wave PAW DFT in our DFT code, with a cutoff of 570 eV (around which the plane waves fade out), the Γ point alone, Gaussian smearing of 0.02 eV and a dipole correction. Each gas is one molecule in a box, at the same cutoff. Structures were converged on r²SCAN+rVV10's own forces, to 0.03 eV/Å unless a doubt says otherwise, by our optimiser, in which a learned potential only chooses the next point. Each energy is then a single point with a search for lower electronic states, magnetic ones included. The values in HSE06-D3(BJ), rev-vdW-DF2, RPBE and ωB97M-V are such single points on r²SCAN+rVV10's structures, and not those methods' own minima or saddles. RPBE has no dispersion term, so can put a state that dispersion binds, as it does a large adsorbed molecule, far too high.", "search": "Each changed surface was searched with the potential PET-MAD-S 1.6, learned from r²SCAN without spin, with D3(BJ) added, in 432 to 528 relaxations from random starts, short hot dynamics, ligands placed anew, hops of anions and hops of protons. Only forms in which every ligand is whole and bonded to the reacting atom, and no other metal atom has moved by over 1.6 Å, were counted. Those counts include a deeper search, from new starts and with more moves of anions, for the surface with 1 OiPr on its Sn atom and 1 H on its O atoms and the surface with 2 OiPr on its Sn atom and 2 H on its O atoms. More starts were then made from these states' forms and their relatives' (with other ligands, or more or fewer, on this slab or a like one), and most were first relaxed and ranked with a second learned potential. Such a start led DFT to the given form of [the surface with 2 OiPr on its Sn atom and 2 H on its O atoms]. This record's counts and times leave out that ranking, and the starts that weren't kept. Molecules' shapes and spins were searched with the learned potential OrbMol-v2. DFT relaxed the lowest one or few of each, and its own lowest is given. A lower form may exist."}, "known_errors": ["This sort missed our check against whether acetylacetone etches oxide powders continuously, a little or not at all, which tests only an order. Over 9 cases, the energy of an atom's whole removal from one flat face in r²SCAN+rVV10 put 7 of 20 like pairs (35%) in the measured order, where the mark was 75% and chance gives 50%. So these energies alone don't tell which oxides an acid etches. No other acid was tested. Split afterwards, 4 of 6 pairs of one valence were right, but only 3 of the other 14. The likely reason is that these energies lack the entropy of the gas that is used up, and so favour a metal that takes more ligands.", "A search with twice the effort and another seed led DFT to a form of one of the changed surfaces over 0.1 eV lower in 11 of 46 repeated cases (by up to 1.33 eV). Those repeats were made without any deeper search. On halides, slabs with 1.5 to 2.1 times the atoms changed 12 cases' energies by 0.076 eV on average (2.1% of their mean size), and by at most 0.22. VASP, on the same structures and where it found the same total moments, changed 26 cases' energies by 0.035 eV on average (1.3% of their mean size), and by at most 0.18. A finer k-mesh changed 24 cases' energies by 0.007 eV on average (0.2% of their mean size), and by at most 0.08.", "With two or more ligands on the atom, one search alone can miss a far lower form. ", "Molecules and crystals passed our check of the changes between like cases, against measured or tabulated enthalpies, which include the vibrations that these energies lack. r²SCAN+rVV10's mean errors, with their shares of the enthalpies' mean size, were 0.17 eV (5%) for 19 sublimations of halides, 0.10 eV (9%) for 13 gaseous dimers and adducts, 0.31 eV (33%) for 9 gas reactions that each exchange two to four F for Cl (half of it from InF₃ alone) and 0.33 eV (35%) for 4 reactions that form gaseous acetylacetonates. In the first two groups its values mostly lie above the enthalpies. On r²SCAN+rVV10's structures the four shares were 4, 8, 50 and 52% in HSE06-D3(BJ); 11, 10, 39 and 46% in rev-vdW-DF2; 43, 42, 41 and 53% in RPBE; 4, 5, 35 and 24% in ωB97M-V.", "Energies are electronic ones, extrapolated to no smearing, with no zero-point, thermal or entropy terms and no spin–orbit coupling. They hold for this slab and coverage, and the slab's size wasn't varied for this case.", "These are differences between minima. No barrier was calculated, nor any decomposition of the ligands, and each gas is the one written molecule, though some would condense or form larger ones."], "doubts": ["Binding on this face changes with the number of layers. On the bare slab, split water is bound about 0.1 eV (6%) more weakly than with five or six."], "values": [{"quantity": "energy to take up the last ligand from its acid", "definition": "[the surface with 1 OiPr on its Sn atom and 1 H on its O atoms] + iPrOH → [the surface with 2 OiPr on its Sn atom and 2 H on its O atoms]", "eV": {"r²SCAN+rVV10": -0.25, "HSE06-D3(BJ)": 0.0, "rev-vdW-DF2": -0.32, "RPBE": 0.49, "ωB97M-V": -0.21}, "agreement": "The 4 methods with dispersion span 0.32 eV, or 128% of r²SCAN+rVV10's value. RPBE, without dispersion, has the opposite sign to r²SCAN+rVV10."}], "notes": ["In the search for the surface with 1 OiPr on its Sn atom and 1 H on its O atoms, the learned potential met a form 1.79 eV below its own lowest, in which a ligand broke up or bonded to another atom than a metal's, and which DFT didn't calculate. That form was passed over, so the state may be metastable.", "In the search for the surface with 2 OiPr on its Sn atom and 2 H on its O atoms, the learned potential met a form 1.81 eV below the given one, in which a ligand was no longer bonded to the reacting atom, and which DFT didn't calculate. That form was passed over, so the state may be metastable."], "states": {"about": "All of these are r²SCAN+rVV10's, unless a key names another method. An atom's number is its place in the cell, and a bonded neighbour is any atom within about 1.3 times the sum of the covalent radii. A slab's gap and edges are those of the whole thin slab at its k-points, surface states and underside included, so they aren't the material's own. The dipole is the whole cell's, and is positive where its positive end is on top. Numbers differ from state to state. Positions are those of the reacting atom, its ligands and their bonded neighbours, or of the atoms around a vacancy, with the vacuum along +z.", "each": [{"state": "the starting surface", "formula": "Sn₄₈O₉₆", "bonded_neighbours_Å": {"Sn116": "O104 1.98, O127 2.05, O128 2.05, O134 2.05, O133 2.05"}, "bonds_that_tie_it_to_the_surface_Å": {"Sn116": [1.98, 2.05, 2.05, 2.05, 2.05]}, "bader_charges_e": {"Sn116": 2.53}, "gap_eV": {"r²SCAN+rVV10": 1.44, "HSE06-D3(BJ)": 2.43}, "band_edges_from_the_vacuum_eV": {"r²SCAN+rVV10": {"highest_filled": -7.84, "lowest_empty": -6.4}, "HSE06-D3(BJ)": {"highest_filled": -8.65, "lowest_empty": -6.22}}, "dipole_e_Å": -0.02, "positions_Å": "O104 12.41 4.58 15.33; Sn116 12.40 4.58 17.31; O127 10.38 4.69 17.60; O128 13.00 6.52 17.60; O133 11.81 2.64 17.60; O134 14.43 4.48 17.60"}, {"state": "the surface with 1 OiPr on its Sn atom and 1 H on its O atoms", "formula": "Sn₄₈C₃H₈O₉₇", "other_starts_relaxed_by_dft_lie_higher_by_eV": [0.04, 0.04], "bonded_neighbours_Å": {"Sn116": "O145 2.03, O128 2.07, O127 2.08, O133 2.09, O134 2.10, O104 2.10", "H156": "O140 1.02"}, "bonds_that_tie_it_to_the_surface_Å": {"Sn116": [2.07, 2.08, 2.09, 2.1, 2.1]}, "ligands'_bonds_to_metal_atoms_Å": ["OiPr: O145–Sn116 2.03"], "rise_from_its_starting_place_Å": 0.21, "bader_charges_e": {"Sn116": 2.59, "O145": -1.2, "sum over the ligands": -0.59}, "gap_eV": {"r²SCAN+rVV10": 1.36, "HSE06-D3(BJ)": 2.33}, "dipole_e_Å": 0.39}, {"state": "the surface with 2 OiPr on its Sn atom and 2 H on its O atoms", "formula": "Sn₄₈C₆H₁₆O₉₈", "other_starts_relaxed_by_dft_lie_higher_by_eV": [0.05, 0.27, 0.33], "bonded_neighbours_Å": {"Sn116": "O147 1.98, O128 2.04, O127 2.13, O158 2.21, O143 2.23, O134 2.35", "H145": "O104 0.98", "H146": "O140 0.98"}, "bonds_that_tie_it_to_the_surface_Å": {"Sn116": [2.04, 2.13, 2.23, 2.35]}, "ligands'_bonds_to_metal_atoms_Å": ["OiPr: O147–Sn116 1.98", "OiPr: O158–Sn116 2.21, O158–Sn117 2.11"], "rise_from_its_starting_place_Å": 1.13, "bader_charges_e": {"Sn116": 2.5, "O147": -1.15, "O158": -1.21, "sum over the ligands": -1.17}, "gap_eV": {"r²SCAN+rVV10": 1.23, "HSE06-D3(BJ)": 2.22}, "band_edges_from_the_vacuum_eV": {"r²SCAN+rVV10": {"highest_filled": -6.62, "lowest_empty": -5.39}, "HSE06-D3(BJ)": {"highest_filled": -7.44, "lowest_empty": -5.22}}, "dipole_e_Å": 0.67, "positions_Å": "O104 12.39 4.53 15.35; Sn116 12.28 5.24 18.45; Sn117 14.96 6.39 17.44; O127 10.38 4.68 17.66; O128 12.92 6.62 17.09; O134 14.26 4.45 17.47; O140 14.25 1.91 18.93; O143 10.87 6.93 18.81; H145 12.79 3.94 16.01; H146 13.74 2.58 19.42; O147 12.39 3.98 19.97; C148 11.24 3.36 20.55; C149 10.33 4.37 21.22; C150 11.75 2.29 21.50; H151 10.67 2.84 19.75; H152 10.00 5.14 20.54; H153 10.85 4.83 22.06; H154 9.44 3.87 21.61; H155 12.37 2.75 22.26; H156 12.32 1.53 20.97; H157 10.90 1.80 21.98; O158 14.02 6.29 19.32; C159 14.50 6.31 20.68; C160 15.82 7.05 20.75; C161 13.43 6.97 21.53; H162 14.64 5.27 21.00; H163 16.58 6.53 20.15; H164 15.69 8.07 20.39; H165 16.18 7.08 21.78; H166 13.27 7.99 21.19; H167 12.48 6.43 21.45; H168 13.73 6.98 22.58"}, {"state": "iPrOH", "formula": "C₃H₈O", "bonded_neighbours_Å": {"H1": "O2 0.96"}, "bader_charges_e": {"H1": 0.55, "O2": -1.11}}]}, "run_times": ["r²SCAN+rVV10 relaxation in our DFT code, with the learned potential PET-MAD choosing the steps, 9 runs (144 to 168 atoms): 77 to 396 s each on 16 vCPUs (AMD EPYC, AMD EPYC 9755, Intel Xeon).", "r²SCAN+rVV10 single point in our DFT code, with a search for lower electronic states, 9 runs (144 to 168 atoms): 75 to 262 s each on 16 vCPUs (AMD EPYC, AMD EPYC 9755, Intel Xeon, Intel Xeon 6975P-C).", "search for low forms with the learned potential PET-MAD and D3(BJ), 6 runs (147 to 168 atoms): 1,880 to 4,098 s each on 16 vCPUs (AMD EPYC, Intel Xeon).", "search for low forms with the learned potential PET-MAD and D3(BJ) (144 atoms): 1,638 s on 32 vCPUs (Intel Xeon).", "rev-vdW-DF2 single point in our DFT code, with a search for lower electronic states, 3 runs (144 to 168 atoms): 55 to 159 s each on 16 vCPUs (AMD EPYC, AMD EPYC 9755, Intel Xeon 6975P-C).", "RPBE single point in our DFT code, with a search for lower electronic states, 3 runs (144 to 168 atoms): 53 to 147 s each on 16 vCPUs (AMD EPYC, AMD EPYC 9755, Intel Xeon 6975P-C).", "HSE06-D3(BJ) single point in our DFT code, with a search for lower electronic states (144 atoms): 14 s on one H200.", "ωB97M-V single point in our DFT code, with a search for lower electronic states (144 atoms): 31 s on one H200.", "HSE06-D3(BJ) single point in our DFT code, with a search for lower electronic states, 2 runs (156 to 168 atoms): 21 to 25 s each on one H100.", "ωB97M-V single point in our DFT code, with a search for lower electronic states, 2 runs (156 to 168 atoms): 44 to 53 s each on one H100.", "search for a molecule's low forms with the learned potential OrbMol-v2 (12 atoms): 19 s on 8 vCPUs (AMD EPYC).", "r²SCAN+rVV10 relaxation of a molecule in our DFT code, with the learned potential OrbMol-v2 choosing the steps (12 atoms): 18 s on 16 vCPUs (AMD EPYC).", "r²SCAN+rVV10 single point of a molecule in our DFT code, with a search for lower electronic states (12 atoms): 40 s on 8 vCPUs (AMD EPYC).", "rev-vdW-DF2 single point of a molecule in our DFT code, with a search for lower electronic states (12 atoms): 24 s on 8 vCPUs (AMD EPYC).", "RPBE single point of a molecule in our DFT code, with a search for lower electronic states (12 atoms): 14 s on 8 vCPUs (AMD EPYC).", "HSE06-D3(BJ) single point of a molecule in our DFT code, with a search for lower electronic states (12 atoms): 32 s on 8 vCPUs (AMD EPYC).", "a run of our DFT code that needed more memory (12 atoms): 41 s on 8 vCPUs (AMD EPYC).", "ωB97M-V single point of a molecule in our DFT code, with a search for lower electronic states (12 atoms): 16 s on one H200."]}